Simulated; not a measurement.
{"formula": "Ca3AgBi3", "space_group": "C2/m", "property": "Bader charges", "method": {"name": "r²SCAN+rVV10, with Bader's analysis of the density", "program": "our DFT code", "known_error": "In our tests on over 100 crystals, our DFT code's and VASP's mean charges of an element differed by 0.01 e in the median, and by about 0.3 e at most, in perchlorates, where our DFT code's match a calculation with all the electrons."}, "notes": ["Sites are numbered by element in the order of the structure's list, and are given only where an element's atoms differ by 0.05 e or more.", "A Bader charge is not an oxidation state: in a salt it's usually smaller, and in an alloy it also counts how the atoms share the space.", "Our own script averages the atoms' charges, and gives any maximum of the density on a bond between two like atoms of a non-metal or metalloid to those atoms.", "Electrons between the atoms, as in an electride, count as an atom's unless the density has a maximum there.", "The values leave out spin–orbit coupling."], "structure": {"cell": {"a": 12.178, "b": 4.628, "c": 15.065, "beta": 102.61}, "sites": [["Ca", "4i", 0.0501, 0, 0.3969], ["Ca", "4i", 0.0772, 0, 0.9139], ["Ca", "4i", 0.2346, 0, 0.2203], ["Ag", "4i", 0.2798, 0, 0.6157], ["Bi", "4i", 0.3468, 0, 0.9261], ["Bi", "4i", 0.3565, 0, 0.4314], ["Bi", "4i", 0.4818, 0, 0.7625]], "relaxed_in": "r²SCAN+rVV10", "starting_structure": "a calculated one from the Alexandria database"}, "values": {"mean_charges_e": {"Ca": 1.38, "Ag": -0.44, "Bi": -1.23}, "charges_of_unlike_sites_e": {"Bi1": -1.48, "Bi2": -0.98, "Bi3": -1.22}, "mean_basin_volumes_Å3": {"Ca": 15.8, "Ag": 25.7, "Bi": 44.7}}, "ground_state": {"method": "r²SCAN+rVV10", "program": "our DFT code", "energy_above_hull_meV_per_atom": 71, "magnetic_order": "none"}, "notes_on_the_results": {"notes": ["The remaining notes are on the crystal's structure and ground state.", "Spin–orbit coupling takes the ground state's density of states at the Fermi level from 0.09 to 0.14 per eV per atom."]}, "run_times": {"this_property": ["Our DFT code, r²SCAN+rVV10 single point with Bader charges (14 atoms, 288 k-points): 50 s on 16 vCPUs (Intel Xeon)."]}}